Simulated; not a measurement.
{"formula": "WO3", "space_group": "P2_1/c", "property": "point defect", "of": {"defect": "P on O's site", "site": ["O", "4e", 0.2482, 0.1849, 0.4941]}, "method": {"name": "HSE06 supercell at one k-point, with the atoms relaxed from where r²SCAN left them after a search in PBEsol, and corrected for its size, with r²SCAN's changes of energy in a larger supercell of 160 atoms", "program": "VASP 6.6.1, with our DFT code for the band gap and the permittivities, and pydefect 0.10.1 for the correction", "known_error": "This sort of defect wasn't checked systematically, but donors' levels deeper than 0.1 eV were 0.3 eV from measured ones on average, and anion vacancies' 0.5 eV; those tests had no larger supercell and no relaxation in the hybrid. This method failed a later check on impurities of many sorts, though it would have passed without the cases in Ge. It missed 11 of 52 measured levels, and we allowed at most a fifth. With each missed one put at a band edge, it was off by 17% of the gap on average, and a guess of mid-gap by 24%. That leaves out 54 more, which it hadn't settled or hadn't been run for. Of the 33 in hosts other than Ge it missed 2, and was off by 9%, against that guess's 24%."}, "notes": ["In such a compound of W, HSE06's gap may be too wide as well as too narrow, and the levels' depths err with it.", "The remaining notes are on the crystal's structure and ground state.", "The gap in r²SCAN is typically 20 to 30% too narrow, by our tests."], "caution": "Some of these results are doubtful; see the notes after them.", "structure": {"cell": {"a": 5.285, "b": 5.193, "c": 7.742, "beta": 91.37}, "sites": [["W", "4e", 0.2458, 0.2351, 0.2139], ["O", "4e", 0.0395, 0.5372, 0.2827], ["O", "4e", 0.2482, 0.1849, 0.4941], ["O", "4e", 0.4687, 0.5315, 0.7173]], "relaxed_in": "r²SCAN", "starting_structure": "a calculated one from the Materials Project"}, "values": {"host_band_gap_eV": 3.08, "stable_charges": null, "transition_levels": [{"charges": "+3/+2", "above_valence_band_eV": null, "below_conduction_band_eV": null}, {"charges": "+2/+1", "above_valence_band_eV": null, "below_conduction_band_eV": null}, {"charges": "+1/0", "above_valence_band_eV": null, "below_conduction_band_eV": null}]}, "ground_state": {"method": "r²SCAN", "program": "our DFT code", "energy_above_hull_meV_per_atom": 0, "magnetic_order": "none"}, "notes_on_the_results": {"notes": ["Charges from +3 to −1 were calculated, in a supercell of 64 atoms whose images lie 10.4 Å apart. There, at one mean-value k-point, away from Γ, VASP relaxed 102 defect structures with PBEsol, and then, with r²SCAN, the best at each charge that the defect held. A relaxation stops, often at its first step in the second functional, once it is predicted to gain under 4 meV more in the first or 8 meV in the second, and that gain is counted. One that runs out of steps may have up to 50 meV left. The size correction (after Kumagai and Oba) uses a static permittivity of 10 to 60 by axis. Each of three sites of O had its own search through the charges. The numbers here are for the site O2, on which the defect costs least in PBEsol at a charge of −1.", "VASP then relaxed the perfect cell and four of the defect's structures in HSE06, on the same lattice. The perfect cell's atoms moved by up to 0.06 Å, which gained 0.16 eV, and the defect's structures were given the same moves beforehand. The valence-band top is the perfect cell's highest level, moved by r²SCAN's step from its k-point to the true top. The gap of 3.08 eV is HSE06's by our DFT code on r²SCAN's structure, less the 0.01 eV by which relaxing narrowed it at the cell's k-point. These values leave out spin–orbit coupling, which narrows the ground state's gap by 0.02 eV.", "A carrier that is widely spread in r²SCAN isn't shown to be localised in the hybrid. In so small a cell its exchange with itself and the size correction then make its level too deep, so that isn't settled.", "With r²SCAN, VASP also relaxed the states that are stable or nearly so in a larger supercell, of 160 atoms whose images lie 13.9 Å apart, and corrected them likewise. That changed their energies by +0.32 eV at +3. HSE06 wasn't run in that cell, and its energies at those charges are given the same changes.", "As the Fermi level rises through the gap, the defect's charge seems to go from +3 to +2, then +1, then 0. (+3/+2) isn't settled, and came out 2.25 eV above the valence-band top and 0.82 eV below the conduction-band bottom. (+2/+1) isn't settled: at a charge of +1, a further electron may well be held like the one before it, but this method can't show by how much. (+1/0) isn't settled: at a charge of +1, a further electron may well be held like the one before it, but this method can't show by how much. It isn't known whether the defect can turn negative.", "Counting from the valence-band top, the study from r²SCAN's energies, in HSE06's gap of 3.09 eV on r²SCAN's structure, has (+3/+2) not settled; (+2/+1) not settled; (+1/0) not settled. Not all of that study's levels are settled.", "At a charge of +2, with one unpaired electron and 58% of the atoms' spin on four W, it has 2 O at 1.65 Å, where O had 1 W at 1.74 Å (of which 1 W is now 2.35 Å away), and lies 1.7 Å off the site. At a charge of +3, it has 2 O at 1.66 Å, where O had 1 W at 1.74 Å (of which 1 W is now 2.57 Å away), and lies 1.7 Å off the site.", "The defect's own relaxation in HSE06 gained 0.05 eV at +3, 0.23 eV at +2, 0.04 eV at +1 and 0.04 eV at −1.", "Not every starting structure settled in the search for a distortion that traps an electron at a charge of +3, so a lower state at a charge of +2 may have been missed.", "The levels on the other sites are only for information, and are from r²SCAN's energies in the first supercell, counted from HSE06's valence-band top. On O3 it costs 0.39 eV more in mid-gap, and has (+3/+2) shallow, about 0.14 eV from the conduction-band bottom by a hydrogen-like model; (+2/+1) shallow, about 0.064 eV from the conduction-band bottom by a hydrogen-like model; (+1/0) shallow, about 0.016 eV from the conduction-band bottom by a hydrogen-like model. On O1 it costs 0.26 eV more in mid-gap, and has (+3/+2) not settled; (+2/+1) not settled; (+1/0) not settled. So a lower state on another site may have been missed.", "These further numbers aren't settled. By HSE06's own states, at +3, +2, +1 and −1, (+2/+1) lies 1.21 eV inside the conduction band.", "No charge more positive than +3 was calculated, though it may reach one, so a level may be missing. Only the nearest neighbours are listed, so longer bonds may be left out. An element's sites are numbered in the order in which the structure lists them.", "This defect has settled charges or levels only in r²SCAN, so no other functional confirms them."]}, "run_times": {"this_property": ["Our DFT code, r²SCAN single point (16 atoms, 48 k-points): 5 s on 4 vCPUs (AMD EPYC).", "Our DFT code, HSE06 single point with band energies (16 atoms, 48 k-points, bands at 4 k-points): 72 s on 16 vCPUs (Intel Xeon).", "Our DFT code, r²SCAN single point with band energies (16 atoms, 96 k-points, bands at 4 k-points): 7 s on 4 vCPUs (AMD EPYC).", "Our DFT code, r²SCAN DFPT Γ-point phonons, permittivity and Born charges with their ground state (16 atoms, 72 k-points, further k-points of its own for the field's response): 84 s on 16 vCPUs (Intel Xeon).", "pydefect, finite-size charge corrections, 117 runs: 1 to 4 s each on 4 vCPUs, summing to 4.2 min.", "Its runs, timed or not, include those on the perfect crystal, and the semilocal search for the defect's structures."]}}